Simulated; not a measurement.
{"material": "amorphous In₂₀Te₈₀", "nominal_atomic_percent": {"In": 20.0, "Te": 80.0}, "how_its_cells_were_made": "A learned potential (a NEP) cooled 6 melts of about 100 atoms (starting temperature 1200 K) at 0.7 K/ps, under 0.3 GPa, and another, PET-MAD, annealed them. VASP, in r²SCAN+rVV10 without spin, then relaxed each glass's atoms and volume at 0 K. The melts were cooled under a load, which was chosen to bring six trial glasses near their measured densities. So fast a quench leaves more disorder than a real glass has, and the composition may really crystallise or unmix.", "cell": "Number 4 of 6. One cell's values scatter about the glass's.", "atoms_in_the_cell": {"In": 20, "Te": 80}, "structure": {"method": "A learned potential's quench, last relaxed in r²SCAN+rVV10 by our DFT code.", "cubic_cell_side_angstrom": 15.312, "positions_angstrom": {"In": [[7.34, 1.75, 11.01], [14.38, 8.14, 6.07], [9.8, 14.4, 8.36], [7.87, 11.18, 2.63], [11.42, 0.92, 2.7], [11.53, 10.93, 7.42], [7.42, 10.93, 7.09], [7.63, 1.96, 7.34], [4.06, 12.44, 5.59], [8.07, 3.66, 2.21], [4.29, 8.89, 8.61], [4.28, 14.11, 2.21], [1.15, 2.69, 9.21], [2.35, 10.04, 13.81], [11.8, 12.08, 2.97], [0.21, 4.52, 12.74], [9.28, 0.86, 14.72], [1.65, 10.54, 3.19], [11.96, 3.72, 15.08], [5.46, 4.96, 8.04]], "Te": [[10.47, 8.7, 11.66], [9.32, 11.56, 9.12], [6.54, 8.06, 10.13], [5.22, 7.31, 6.33], [5.86, 7.34, 12.76], [12.69, 3.39, 3.26], [10.73, 8.63, 0.52], [1.33, 12.65, 14.79], [7.73, 8.4, 3.07], [0.15, 8.58, 12.49], [4.76, 6.0, 2.85], [4.48, 1.63, 11.57], [14.13, 4.62, 9.08], [0.42, 1.78, 0.82], [5.36, 11.59, 1.31], [14.57, 4.89, 0.06], [2.25, 4.77, 2.89], [13.3, 5.82, 11.48], [15.06, 10.74, 5.24], [4.42, 0.32, 15.21], [0.51, 10.92, 8.4], [10.26, 0.64, 10.82], [6.46, 12.9, 14.22], [4.22, 14.0, 11.75], [10.98, 4.23, 12.39], [0.33, 6.83, 3.32], [8.54, 0.84, 2.18], [8.81, 14.26, 12.7], [0.97, 11.86, 11.01], [7.84, 8.16, 6.9], [12.77, 14.32, 4.25], [4.91, 11.66, 8.15], [10.62, 10.16, 4.85], [9.78, 12.57, 1.07], [2.52, 0.92, 5.88], [2.77, 5.25, 8.99], [3.14, 2.66, 0.72], [7.86, 4.09, 9.24], [10.41, 10.58, 13.92], [2.29, 6.3, 12.35], [1.29, 8.65, 1.14], [12.1, 0.88, 15.18], [7.93, 4.62, 4.87], [3.85, 8.21, 0.08], [1.55, 8.35, 8.76], [12.71, 13.45, 7.96], [14.24, 14.14, 11.7], [6.97, 14.99, 8.84], [1.45, 13.34, 2.5], [5.9, 4.63, 0.68], [13.6, 7.53, 14.35], [11.93, 2.93, 7.86], [15.24, 1.48, 6.95], [5.36, 14.73, 4.68], [10.9, 6.96, 8.25], [15.25, 2.07, 3.61], [2.32, 14.1, 9.7], [13.92, 11.98, 14.73], [13.6, 10.37, 1.66], [9.12, 6.52, 12.57], [10.06, 1.15, 6.28], [4.05, 10.93, 11.65], [10.47, 5.05, 1.73], [8.07, 7.83, 0.4], [0.68, 1.9, 11.94], [8.16, 3.18, 13.49], [3.76, 1.36, 8.72], [11.64, 5.28, 6.13], [14.99, 5.35, 5.95], [6.72, 10.71, 12.5], [4.33, 10.18, 3.96], [2.46, 5.02, 6.12], [8.47, 12.55, 5.06], [1.45, 13.62, 5.54], [4.8, 4.78, 12.4], [5.7, 3.16, 5.65], [12.29, 12.6, 10.65], [13.05, 8.8, 8.56], [12.26, 7.83, 4.18], [13.05, 1.46, 11.47]]}}, "density": {"method": "The volume that VASP's r²SCAN+rVV10 gave after the learned potential's quench.", "known_error": "It was about 4% under the measured density in 32 chalcogenide glasses and films.", "g_per_cm3": 5.78}, "thermal_conductivity": {"method": "Calculated by the harmonic theory of Allen and Feldman, in r²SCAN+rVV10 without spin, by our plane-wave PAW DFT code. That relaxed the cell's atoms again at its volume, to 0.003 eV/Å, and found its force constants by perturbation theory, at 300 eV and Γ. They were interpolated to 4×4×4 wavevectors. The long-ranged forces of the Born charges are left out in this cell, and the levels there are smeared by 0.05 eV. A mode's diffusivity sums its couplings to the others by the heat flux, and we gave that sum's delta function a Gaussian's standard deviation of 0.27 meV, which is four spacings of the lower half of the modes. The modes have Bose–Einstein statistics, and the structure is frozen at every temperature. Anharmonicity, the long free paths of sound waves, any electrons' heat and a film's interfaces are left out.", "known_error": "It usually reads low, and it failed its check on changes. For about 35 chalcogenide glasses and films at room temperature, it gave a median of about 0.75 of the measured value, and 0.6 to 1.15 for eight in ten. Most bulk selenides read about 0.7, as did Ge₂Sb₂Te₅, the best-measured film, while one laboratory's films and two Te-rich glasses mostly read high. It followed the changes among bulk Ge–Ga–Se glasses, but among like tellurides it did worse than assuming none. Other temperatures are unchecked, and many such glasses soften or crystallise below 600 K.", "at_300_k_w_per_m_k": 0.134, "along_x_y_and_z_at_300_k_w_per_m_k": [0.136, 0.131, 0.134], "by_temperature_w_per_m_k": {"100 K": 0.126, "150 K": 0.131, "200 K": 0.132, "250 K": 0.133, "300 K": 0.134, "400 K": 0.134, "500 K": 0.134, "600 K": 0.135}, "notes_on_the_results": {"cautions": ["Its response to a field was very uneven, or off by over 10% by the program's estimate, so it was run again without the field."]}}, "run_times": ["r²SCAN+rVV10 relaxation, perturbation theory with a field and Allen–Feldman sums in our DFT code (100 atoms): 3,334 s on 16 vCPUs (AMD EPYC).", "r²SCAN+rVV10 relaxation, perturbation theory and Allen–Feldman sums in our DFT code (100 atoms): 3,003 s on 16 vCPUs (AMD EPYC)."]}